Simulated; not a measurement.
{"formula": "V2I3Br3", "space_group": "Pm", "property": "magnetic ground state among collinear orders", "method": {"name": "r²SCAN+U+rVV10 (U = 1 eV on V)", "program": "dft", "known_error": "On oxides and halides with a U in our tests, it told rightly whether a magnet has a net moment or is an antiferromagnet in 158 of 184, missed measured ordered moments by 0.3 μB on average, and gave an order to 10 of 11 that really have none. Its competing phases and elements may have used any of our builds. Put on one zero, their energies agreed within 0.13 meV per atom in nine of ten, but about one magnetic run in fifty ended in another state."}, "notes": ["The moments are spins alone, and a site's is that within a sphere whose radius is about 0.4 of its atom's shortest bond.", "The values with spin–orbit coupling rest on a further run, with no atom moved and the spins started along c. All the others leave it out.", "In our tests on five chlorides and bromides, the gap in r²SCAN with a U was up to 1.5 eV too narrow."], "caution": "Some of these results are doubtful; see the notes after them.", "values": {"magnetic_order": "antiferromagnetic", "kind_of_order_is_decided_in_this_method": true, "net_moment_μB_per_formula_unit": 0.0, "site_moments_μB": {"V": [1.85, -1.85]}, "with_spin_orbit": {"sizes_of_spin_moments_μB": {"V": 1.85}}, "without_it_on_the_same_k_points": {"sizes_of_spin_moments_μB": {"V": 1.85}}, "list_of_orders": [{"order": "the ground state's order (spins opposed in all of the V–V pairs at 3.18 Å, none at 6.67 Å and all at 6.88 Å)", "energy_meV_per_magnetic_atom": -1.8}, {"order": "spins opposed in all of the V–V pairs at 3.18 Å, all at 6.67 Å and none at 6.88 Å", "energy_meV_per_magnetic_atom": -1.7}, {"order": "spins opposed in all of the V–V pairs at 3.18 Å, all at 6.67 Å and half at 6.88 Å", "energy_meV_per_magnetic_atom": -1.3}, {"order": "spins opposed in all of the V–V pairs at 3.18 Å, half at 6.67 Å and none at 6.88 Å", "energy_meV_per_magnetic_atom": -1.2}, {"order": "parallel spins", "energy_meV_per_magnetic_atom": 0}]}, "structure": {"cell": {"a": 6.678, "b": 6.413, "c": 6.89, "beta": 118.31}, "sites": [["V", "2c", 0, 0.2528, 0], ["I", "1a", 0.0144, 0, 0.6852], ["I", "1a", 0.3257, 0, 0.3167], ["I", "1b", 0.6717, 0.5, 0.68], ["Br", "1a", 0.7069, 0, 0.0078], ["Br", "1b", 0.2978, 0.5, 0.995], ["Br", "1b", 0.9861, 0.5, 0.2845]], "relaxed_in": "r²SCAN+U+rVV10 (U = 1 eV on V)", "starting_structure": "a calculated one from the Open Quantum Materials Database"}, "ground_state": {"method": "r²SCAN+U+rVV10", "program": "dft", "energy_above_hull_meV_per_atom": 50}, "notes_on_the_results": {"notes": ["By their coarse meshes of k-points, the list's energies can be several meV off.", "Spins are opposed in all of the V–V pairs at 3.17 Å and in all at 3.24 Å.", "This is the lowest state found from 20 collinear starts. The list's distances and energies, per V, are from rougher runs with fewer k-points, on the structure relaxed from parallel spins. With the two compared states relaxed and with the full k-points, this state lies 2.4 meV per V below parallel spins. The list leaves out further states, from −1.0 up.", "The electrons with a U may settle in several states, and this is the lowest that a search found in this cell."]}}